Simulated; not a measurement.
{"property": "how strain changes a point defect's energies", "host": "rock-salt TiC", "formula": "TiC", "defect": "Y on a site of Ti", "symbol": "Y_Ti", "method": "Plane-wave PAW DFT, in a supercell of 128 sites with 6×6×6 k-points, Methfessel–Paxton smearing of 0.2 eV and the defect's own symmetry, at 0 K and without vibrations, dispersion or spin–orbit coupling. It started on that site and was rattled and relaxed, and no other site was searched. PBEsol relaxed the atoms to 0.005 eV/Å without strain, and to 0.01 at each strain of the series. r²SCAN and RPBE each moved the atoms again, without strain. Each method has its own lattice and elastic constants, and its cutoff's middle is 390 eV in PBEsol, 450 eV in r²SCAN and 390 eV in RPBE. Each relaxed cell was searched for lower electronic states of that symmetry. A strained one starts from the unstrained structure and magnetic order, so another form may come lower under strain. Dipoles come from the stress less the perfect supercell's, averaged over the defect's own symmetry.", "known_error": "On about 4×4×4 k-points the main method (PBEsol, or RPBE in Fe, Co and Ni) missed 63 measured volumes of solutes and vacancies in elemental metals by just over 25% of their mean size on average, with every clear sign right, which narrowly fails a mark that was set beforehand. It was worst in iron and for both vacancies that were checked, whose contractions came out about twice the measured ones. No compound was checked. The series' departures from straight lines depend on the k-mesh, and are unsure.", "definitions": "Strain and stress are positive in tension. The conventional cell's a lies along x and its b in the plane of x and y, and tensors are listed as xx, yy, zz, yz, xz and xy. The elastic dipole is minus the formation energy's slope in the strain, with the atoms' chemical potentials fixed. The relaxation volume is that energy's slope in the pressure, where 1 Å³ is 6.24 meV/GPa. It's the crystal's change of volume at a fixed number of sites. An atom's listed neighbours are only its nearest, and may leave out bonds that are over about a tenth longer. Under biaxial strain the crystal is a film on the named plane with a free face, and under uniaxial stress a bar along the named direction with free sides, both by linear elasticity.", "notes": [], "host_crystal": {"space_group": "Fm-3m", "a_b_c_Å": {"PBEsol": [4.293, 4.293, 4.293], "r²SCAN": [4.327, 4.327, 4.327], "RPBE": [4.359, 4.359, 4.359]}, "volume_per_atom_Å3": {"PBEsol": 9.89, "r²SCAN": 10.13, "RPBE": 10.36}, "bulk_modulus_GPa": {"PBEsol": 268, "r²SCAN": 263, "RPBE": 238}, "elastic_constants_in_PBEsol_GPa": {"C11": 556, "C12": 124, "C44": 173}}, "structure_in_PBEsol": {"point_group_within_0.04_Å": "m-3m", "in_words": "One Y has 6 C at 2.27 Å, and lies on a site of Ti, which in the perfect crystal has 6 neighbours at a mean 2.15 Å.", "nearest_atoms_Å": ["Y 0.00 0.00 0.00", "C 2.27 0.00 0.00", "C 0.00 0.00 -2.27", "C 0.00 0.00 2.27", "C 0.00 -2.27 0.00", "C 0.00 2.27 0.00", "C -2.27 0.00 0.00"]}, "Bader_charges_and_volumes_in_PBEsol": "Y +1.57 e and 11.1 Å³; the perfect host's C -1.66 e and 11.8 Å³; the perfect host's Ti +1.66 e and 8.0 Å³", "elastic_dipole_eV": {"PBEsol": [17.1, 17.1, 17.1, 0.0, 0.0, 0.0], "r²SCAN": [17.8, 17.8, 17.8, 0.0, 0.0, 0.0], "RPBE": [16.4, 16.4, 16.4, 0.0, 0.0, 0.0]}, "relaxation_volume_Å3": {"PBEsol": 10.2, "r²SCAN": 10.8, "RPBE": 11.0}, "slopes_of_the_formation_energy": {"meV_per_%_of_biaxial_strain": {"(0 0 1)": {"PBEsol": -266, "r²SCAN": -269, "RPBE": -248}}, "meV_per_%_of_strain_under_uniaxial_stress": {"[1 0 0]": {"PBEsol": -109, "r²SCAN": -108, "RPBE": -99}}}, "agreement_of_the_methods": "Each of the defect's volumes and slopes has 3 methods. Of the 3 that aren't close to zero, they agree on every sign, and their range is a median 8% of the largest size.", "series_in_PBEsol": {"hydrostatic_pressure": {"volume_change_%": [-1.5, 0.0, 1.5], "pressure_GPa": [4.15, 0.0, -3.89], "defect": {"change_in_formation_energy_meV": [260, 0, -254], "mean_distance_from_Y_to_its_6_nearest_C_Å": [2.256, 2.267, 2.279]}}, "biaxial_strain_on_(0 0 1)": {"strain_%": [-2.0, -1.0, 0.0, 1.0, 2.0], "stress_GPa": [-14.02, -6.61, 0.0, 5.9, 11.16], "volume_change_per_unit_strain": 1.55, "defect": {"change_in_formation_energy_meV": [571, 276, 0, -257, -498], "mean_distance_from_Y_to_its_6_nearest_C_Å": [2.242, 2.255, 2.267, 2.28, 2.292]}}, "uniaxial_stress_along_[1 0 0]": {"strain_%": [-1.0, 0.0, 1.0], "stress_GPa": [-5.38, 0.0, 4.84], "volume_change_per_unit_strain": 0.64, "defect": {"change_in_formation_energy_meV": [113, 0, -104], "mean_distance_from_Y_to_its_6_nearest_C_Å": [2.262, 2.267, 2.272]}}}, "run_times": ["PBEsol relaxation, in the DFT code (128 atoms): 22 s on 32 vCPUs (AMD EPYC).", "PBEsol relaxation and search for lower states of the perfect supercell, in the DFT code (128 atoms): 54 s on 32 vCPUs (AMD EPYC).", "PBEsol relaxation and search for lower states, in the DFT code (128 atoms): 323 s on 32 vCPUs (Intel Xeon).", "PBEsol relaxations and searches for lower states under strain of the perfect supercell, in the DFT code, 3 runs (128 atoms): 163 to 793 s each on 32 vCPUs (AMD EPYC).", "PBEsol relaxations and searches for lower states under strain, in the DFT code, 3 runs (128 atoms): 325 to 3,918 s each on 32 vCPUs (AMD EPYC, Intel Xeon).", "r²SCAN relaxation and search for lower states of the perfect supercell, in the DFT code (128 atoms): 128 s on 32 vCPUs (AMD EPYC).", "r²SCAN relaxation and search for lower states, in the DFT code (128 atoms): 826 s on 32 vCPUs (Intel Xeon).", "RPBE relaxation and search for lower states of the perfect supercell, in the DFT code (128 atoms): 79 s on 32 vCPUs (AMD EPYC).", "RPBE relaxation and search for lower states, in the DFT code (128 atoms): 232 s on 32 vCPUs (Intel Xeon)."]}